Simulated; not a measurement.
{"formula": "Ge3As2P", "space_group": "C2/m", "property": "relaxed structure and formation energy", "method": {"name": "r²SCAN+rVV10", "program": "dft", "known_error": "On layered crystals in our tests, it missed measured formation enthalpies by 0.08 eV per atom and volumes by 1.9% on average. Its competing phases and elements may have used any of our builds. Put on one zero, their energies agreed within 0.13 meV per atom in nine of ten, but about one magnetic run in fifty ended in another state."}, "notes": ["The hull is built from a list of measured and predicted phases of these elements, in the same method. Most of those were relaxed by a learned potential and then loosely by DFT, which in a few left the potential's cell as it was.", "A label such as Ge1 counts that element's sites, in the structure's order.", "Our list of phases has no other structure of this formula, so none was compared."], "caution": "Some of these results are doubtful; see the notes after them.", "structure": {"cell": {"a": 15.843, "b": 3.729, "c": 9.525, "beta": 103.19}, "sites": [["Ge", "4i", 0.0681, 0, 0.0917], ["Ge", "4i", 0.2554, 0, 0.709], ["Ge", "4i", 0.3701, 0, 0.5745], ["As", "4i", 0.0331, 0, 0.3331], ["As", "4i", 0.3419, 0, 0.9566], ["P", "4i", 0.339, 0, 0.3226]], "relaxed_in": "r²SCAN+rVV10", "before_relaxation": {"source": "a calculated one, made by putting other elements into a structure from the Materials Project or the Crystallography Open Database and relaxing it with the learned potential PET-OMat", "space_group": "C2/m", "cell": {"a": 17.981, "b": 3.763, "c": 10.573, "beta": 111.98}, "sites": [["Ge", "4i", 0.0665, 0, 0.0956], ["Ge", "4i", 0.2634, 0, 0.6952], ["Ge", "4i", 0.3639, 0, 0.5864], ["As", "4i", 0.0428, 0, 0.3153], ["As", "4i", 0.3529, 0, 0.9392], ["P", "4i", 0.3247, 0, 0.347]]}}, "values": {"formation_energy_eV_per_atom": -0.043, "energy_above_hull_meV_per_atom": 1, "cohesive_energy_eV_per_atom": 3.68, "band_gap_eV": 0.65, "gap_is_direct": false, "least_direct_gap_eV": 0.75, "density_g_per_cm3": 4.83, "volume_Å3_per_atom": 22.83, "magnetic_order": "none", "dimensions_of_bonding": 2, "is_polar": false, "nearest_neighbours_Å": {"Ge–P": 2.34, "Ge–As": 2.44, "Ge–Ge": 2.45}, "neighbours": {"Ge1": "1 Ge at 2.45 Å and 3 As (2 at 2.45 and 1 at 2.49 Å) [GeAs₃, with angles of 99 and 116°]", "Ge2": "2 P at 2.37 Å, 1 As at 2.44 Å and 1 Ge at 2.45 Å [GeP₂As, with angles of 104 and 109°]", "Ge3": "1 P at 2.34 Å, 2 As at 2.45 Å and 1 Ge at 2.45 Å [GePAs₂, with angles of 99 and 110°]", "As1": "3 Ge (2 at 2.45 and 1 at 2.49 Å)", "As2": "3 Ge (1 at 2.44 and 2 at 2.45 Å)", "P": "3 Ge (1 at 2.34 and 2 at 2.37 Å)"}, "lowest_mixture_of_other_formulas": [{"formula": "GeAs", "space_group": "C2/m", "share_of_atoms": 0.667, "formation_energy_eV_per_atom": -0.056, "structure_is_from": "the Materials Project"}, {"formula": "GeP", "space_group": "C2/m", "share_of_atoms": 0.333, "formation_energy_eV_per_atom": -0.021, "structure_is_from": "the Materials Project"}], "energy_above_that_mixture_meV_per_atom": 1}, "notes_on_the_results": {"notes": ["DFT reaches this structure both by itself and after a learned potential has taken the relaxation's first steps. No distortion of lower symmetry was looked for, except any that an order of spins or orbitals brings, so the crystal may be unstable against one.", "With a gap as narrow as this crystal's, r²SCAN+rVV10 can put the wrong valley lowest, as it does in Ge.", "Through its 3 As, Ge1 shares corners with 6 Ge (Ge–As–Ge 92 to 99°). Through its 1 As and 2 P, Ge2 shares corners with 6 Ge (Ge–P/As–Ge 92 to 104°). Through its 2 As and 1 P, Ge3 shares corners with 6 Ge (Ge–P/As–Ge 95 to 99°).", "The strongest bonds, judged by their lengths, form layers, and the shortest contact between those is As–P at 3.50 Å.", "The formation energy is relative to diamond Ge, grey As and black P (measured enthalpies usually start from red P or else from white P, which lies higher).", "No moments survive from a start with parallel spins.", "The band gap is indirect, from the zone-boundary point k = (1, 0, −0.5) to a point near k = (1, 0.47, −0.5). The least direct gap lies at a point near k = (0.94, 0, −0.39). Here k is in the reciprocal axes of the conventional cell.", "At its size, the gap in r²SCAN+rVV10 is typically 20 to 40% too narrow, by our tests, and can be under half the real one."]}, "run_times": {"relaxation_and_ground_state": ["The learned potential PET-MAD, first guess at the structure, which DFT may not use (12 atoms): 10 s on 4 vCPUs (Intel Xeon).", "r²SCAN+rVV10 single point, 2 runs (12 atoms, 36 k-points, spin-polarised): 17 to 18 s each on 4 vCPUs.", "r²SCAN+rVV10 relaxation, 5 runs (12 atoms): from 9 s (36 k-points, 6 steps) to 33 s (144 k-points, 5 steps) on 4 vCPUs (Intel Xeon), summing to 2.2 min.", "r²SCAN+rVV10 single point with band energies, 2 runs (12 atoms, 96 k-points): 5 s (bands at 10 k-points) and 11 s (bands at 139 k-points) on 16 vCPUs (AMD EPYC).", "r²SCAN+rVV10 single point with band energies (12 atoms, 96 k-points, bands at 30 k-points): 16 s on 4 vCPUs (AMD EPYC).", "Together these used 17 vCPU-minutes."]}}